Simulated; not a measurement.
{"formula": "CaYb2SbBr3", "space_group": "P4/mmm", "property": "orbital make-up of the electronic states", "method": {"name": "r²SCAN+rVV10, with Löwdin's projections of the states", "program": "our DFT code", "known_error": "In our tests on 61 crystals, our DFT code and VASP agreed within 0.05 eV on a centre and 1 point on a share nine times in ten, but another choice of orbitals often changes a share by 10 to 60% of itself, and typically moves a centre by 0.1 eV, or by 0.3 for an early metal's d and 0.7 for a metal's p."}, "notes": ["Our DFT code projects the states on free atoms' orbitals, made orthogonal by Löwdin's method, and our own script averages over energy, so counts and shares are approximate.", "A shell's centre is the mean energy of the middle 80% of its filled states, over all its element's atoms, and its marks are the means around their 10% and 90% points. Its count includes its share of the bonds, so a formally empty shell has one too.", "Energies are from the valence-band top, and states are counted down to −12 eV, or −17 for Yb 5d, Sb 5s, Sb 5p and Br 4p. A shell may have gaps between its marks, so its centre is a mean and needn't be a level. Weight in a distant band can pull a mark far out, and the centre too.", "The shares of the highest filled and the lowest empty state are means over any states that are degenerate with them. Those within 0.3 eV can differ, since a flatter band nearby can outweigh that state.", "The rest of the states lies in shells that aren't named, such as most elements' outer s, or in no orbital, as between the atoms. Most metals' empty p shells aren't projected on, so their neighbours' counts and shares take in part of that weight.", "The empty d shell of Ca is projected on for the shares, and not for the counts.", "The d shells of Ca and Yb are wide enough to take in part of the neighbours' states, so their weight in the filled states can be too high.", "These states are calculated without spin–orbit coupling, which would split Br 4p, Sb 5p and Yb 4f, and could mix or swap the make-up of the band edges.", "The remaining notes are on the crystal's structure and ground state.", "r²SCAN binds trivalent Yb too weakly, by about 0.6 eV for each Yb atom beyond its usual error, and divalent YbCl₂ by 0.4, in our tests against measurement.", "r²SCAN puts ytterbium's filled 4f states too high, so the real gap may be much wider than r²SCAN's."], "values": {"filled_shells": {"Yb 5d": {"electrons_per_atom": 1.3, "centre_eV": -4.69, "lower_mark_eV": null, "upper_mark_eV": -1.9}, "Yb 4f": {"electrons_per_atom": 13.9, "centre_eV": -0.21, "lower_mark_eV": -0.3, "upper_mark_eV": -0.2}, "Sb 5s": {"electrons_per_atom": 1.4, "centre_eV": -9.8, "lower_mark_eV": -10.0, "upper_mark_eV": -8.8}, "Sb 5p": {"electrons_per_atom": 4.3, "centre_eV": -2.72, "lower_mark_eV": -3.7, "upper_mark_eV": -2.2}, "Br 4p": {"electrons_per_atom": 5.4, "centre_eV": -5.58, "lower_mark_eV": -6.3, "upper_mark_eV": -4.6}}, "shares_within_0.3_eV_of_the_valence_band_top_percent": {"Yb 4f": 99, "Yb 5d": 1}, "shares_within_0.3_eV_of_the_conduction_band_bottom_percent": {"Yb 5d": 66, "Ca 3d": 25, "Yb 4f": 4, "Sb 5p": 1, "Br 4p": 1, "the rest": 3}, "shares_of_the_highest_filled_state_percent": {"Yb 4f": 88, "Sb 5p": 10, "Br 4p": 2}, "shares_of_the_lowest_empty_state_percent": {"Yb 5d": 85, "Ca 3d": 13, "the rest": 2}}, "structure": {"cell": {"a": 6.017, "c": 6.017}, "sites": [["Ca", "1a", 0, 0, 0], ["Yb", "2e", 0, 0.5, 0.5], ["Sb", "1b", 0, 0, 0.5], ["Br", "1d", 0.5, 0.5, 0.5], ["Br", "2f", 0, 0.5, 0]], "relaxed_in": "r²SCAN+rVV10", "starting_structure": "a calculated one from the Open Quantum Materials Database"}, "ground_state": {"method": "r²SCAN+rVV10", "program": "our DFT code", "energy_above_hull_meV_per_atom": 31, "magnetic_order": "none"}, "notes_on_the_results": {"notes": ["Part of Yb 5d lies far down, among the s bands, which pull its lower mark down to −8.7 eV, so that isn't given as a value.", "The remaining notes are on the crystal's structure and ground state.", "Spin–orbit coupling takes the ground state's density of states at the Fermi level from 0.00 to 5.23 per eV per atom."]}, "run_times": {"this_property": ["Our DFT code, r²SCAN+rVV10 single point with density of states, 2 runs (7 atoms, 6×6×6 k-mesh, 9×9×9 k-mesh for the density of states): 19 to 23 s each on 16 vCPUs (Intel Xeon).", "Of these, the runs added for the analysis of the shells (methods run: r²SCAN+rVV10) used 5.1 vCPU-minutes.", "Of these, the runs added for the analysis of the band edges (methods run: r²SCAN+rVV10) used 6.1 vCPU-minutes.", "A calculation may also rest on runs that weren't added for it."]}}